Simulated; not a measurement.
{"formula": "Pd8InSb2", "space_group": "Cm", "property": "Mössbauer parameters", "of": {"nucleus": "121Sb"}, "method": {"name": "r²SCAN", "program": "dft", "known_error": "In our tests its isomer shifts missed 16 measured ones by 0.5 mm/s on average, and its quadrupole couplings missed 83 measured ones of various elements, three of them Sb's, by 10% in the median."}, "notes": ["The parameters are for atoms at rest. Velocities are for the γ ray of 37.13 keV. The coupling is eQVzz, for the ground level's tabulated quadrupole moment Q of −543 mb (Stone, IAEA, INDC(NDS)-0833, 2021).", "The isomer shift is against InSb, from the density at the nucleus by a straight line that is fitted to the measured shifts of 16 sites. In our tests that line put InSb itself at +0.47 mm/s, and not at zero. How well it ranks similar crystals hasn't been tested.", "Spin–orbit coupling is left out, which can move the gradients at and beside In and Sb. In our tests it moved some heavy elements' by next to nothing, and Bi's in Bi₂Se₃ by over half."], "structure": {"cell": {"a": 7.272, "b": 13.493, "c": 4.739, "beta": 126.62}, "sites": [["Pd", "2a", 0, 0, 0], ["Pd", "2a", 0.2333, 0, 0.729], ["Pd", "4b", 0.0982, 0.3789, 0.921], ["Pd", "4b", 0.3137, 0.1708, 0.1439], ["Pd", "4b", 0.3284, 0.311, 0.6454], ["In", "2a", 0.5787, 0, 0.4168], ["Sb", "4b", 0.0496, 0.1606, 0.3677]], "relaxed_in": "r²SCAN", "starting_structure": "a calculated one from the Alexandria database"}, "values": {"sites": {"Sb": {"isomer_shift_mm_per_s": 1.98, "quadrupole_coupling_mm_per_s": 2.73, "Vzz_1e21_V_per_m2": -6.23, "asymmetry": 0.49, "Vzz_axis": "at 36° to its shortest bond (to Pd)"}}}, "ground_state": {"method": "r²SCAN", "program": "dft", "energy_above_hull_meV_per_atom": 47, "magnetic_order": "none"}, "notes_on_the_results": {"notes": ["By Löwdin's projections, Sb's valence shell holds 1.52 s and 3.29 p electrons, of which the p orbital along the axis of Vzz holds 1.12 electrons, and the two across it 1.09 each on average. These counts move charge from anions to cations, so they compare only between sites with like neighbours, and to about 0.03 electron. In our tests an imbalance of under 0.2 electron followed the gradient poorly. In a few test crystals an s electron was worth about −19 mm/s of shift, and a p electron +1."]}, "run_times": {"this_property": ["r²SCAN single point with electric field gradients, 2 runs (11 atoms): 28 s (540 k-points) and 79 s (1,088 k-points) on 16 vCPUs (Intel Xeon).", "r²SCAN single point (11 atoms, 540 k-points): 49 s on 16 vCPUs (Intel Xeon).", "Together these used 42 vCPU-minutes."]}}